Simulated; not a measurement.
{"formula": "HfNbSb", "space_group": "Pnma", "property": "Bader charges", "method": {"name": "r²SCAN, with Bader's analysis of the density", "program": "our DFT code", "known_error": "In our tests on over 100 crystals, our DFT code's and VASP's mean charges of an element differed by 0.01 e in the median, and by about 0.3 e at most, in perchlorates, where our DFT code's match a calculation with all the electrons."}, "notes": ["A Bader charge is not an oxidation state: in a salt it's usually smaller, and in an alloy it also counts how the atoms share the space.", "Our own script averages the atoms' charges, and gives any maximum of the density on a bond between two like atoms of a non-metal or metalloid to those atoms.", "Electrons between the atoms, as in an electride, count as an atom's unless the density has a maximum there.", "The values leave out spin–orbit coupling."], "values": {"mean_charges_e": {"Hf": 1.24, "Nb": 0.32, "Sb": -1.56}, "mean_basin_volumes_Å3": {"Hf": 16.7, "Nb": 18.5, "Sb": 26.6}}, "structure": {"cell": {"a": 7.328, "b": 3.764, "c": 8.945}, "sites": [["Hf", "4c", 0.0586, 0.25, 0.1667], ["Nb", "4c", 0.1285, 0.25, 0.5624], ["Sb", "4c", 0.2425, 0.25, 0.8612]], "relaxed_in": "r²SCAN", "starting_structure": "a calculated one from the Alexandria database"}, "ground_state": {"method": "r²SCAN", "program": "our DFT code", "energy_above_hull_meV_per_atom": 0, "magnetic_order": "none"}, "run_times": {"this_property": ["Our DFT code, r²SCAN single point with Bader charges (12 atoms, 360 k-points): 18 s on 16 vCPUs (AMD EPYC)."]}}